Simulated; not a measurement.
{"formula": "Zn4B6O13", "space_group": "I-43m", "property": "point defect", "of": {"defect": "Cl on O's site", "site": ["O", "2a", 0, 0, 0]}, "method": {"name": "HSE06 supercell at one k-point, with the atoms held where r²SCAN left them after a search in PBEsol, and corrected for its size", "program": "VASP 6.6.1, with our DFT code for the band gap and the permittivities, and pydefect 0.10.1 for the correction"}, "notes": ["Charges from +1 to −1 were calculated, in a supercell of 92 atoms whose images lie 10.6 Å apart. There, at one mean-value k-point, away from Γ, VASP relaxed twelve defect structures with PBEsol, and then, with r²SCAN, the best at each charge that the defect held. A relaxation stops, often at its first step in the second functional, once it is predicted to gain under 4 meV more in the first or 8 meV in the second, and that gain is counted. One that runs out of steps may have up to 50 meV left. The size correction (after Kumagai and Oba) uses a static permittivity of 7.3. Of two sites it is on the one that is lowest at a charge of +1, by 1.74 eV in PBEsol. Its other charges were started only there, and on another site its levels may differ.", "Only the nearest neighbours are listed, so longer bonds may be left out.", "The remaining notes are on the crystal's structure and ground state.", "The gap in r²SCAN is typically 20 to 30% too narrow, by our tests."], "caution": "Some of these results are doubtful; see the notes after them.", "values": {"host_band_gap_eV": 5.48, "stable_charges": null, "transition_levels": [{"charges": "+1/-1", "above_valence_band_eV": null, "below_conduction_band_eV": null}]}, "structure": {"cell": {"a": 7.462}, "sites": [["Zn", "8c", 0.1527, 0.1527, 0.1527], ["B", "12d", 0.25, 0.5, 0], ["O", "2a", 0, 0, 0], ["O", "24g", 0.14, 0.14, 0.4151]], "relaxed_in": "r²SCAN", "starting_structure": "a measured one from the Crystallography Open Database"}, "ground_state": {"method": "r²SCAN", "program": "our DFT code", "energy_above_hull_meV_per_atom": 0, "magnetic_order": "none"}, "notes_on_the_results": {"notes": ["VASP then ran HSE06 on two of the defect's structures and on the perfect cell, with the atoms held. Those are the states that were stable in r²SCAN or might become so, and the hybrid hasn't tested any other charge. The valence-band top is the perfect cell's highest level, moved by r²SCAN's step from its k-point to the true top, and the gap of 5.5 eV is HSE06's by our DFT code.", "As the Fermi level rises through the gap, the defect's charge seems to go from +1 to −1. (+1/−1) isn't settled: at a charge of 0, the search for a trapped electron found only one that has at most a quarter of its orbital on any one atom, and whose depth this method can't give. Whatever that state's energy, the charges +1 and −1 cross 5.10 eV above the valence-band top and 0.38 eV below the conduction-band bottom, so the donor level is at least that deep. The charge of −1 may not be stable at all, since the state at a charge of 0 may lie lower.", "Counting from the valence-band top, the study from r²SCAN's energies, in the same gap, has (+1/−1) unsettled at 4.98 eV.", "At a charge of +1, it has 4 Zn at 2.29 Å, where O had 4 Zn at 1.97 Å. At a charge of −1, it has 3 Zn at 2.21 Å and 3 O at 2.61 Å, where O had 4 Zn at 1.97 Å (of which 1 Zn is now 3.35 Å away), and lies 1.7 Å off the site.", "HSE06 often makes so wide a gap too narrow, by a few tenths of an eV or, in the widest, by over 2 eV, so levels may lie further from one edge or both than is given, and one just inside the true gap may be missed."], "on_the_method": {"known_error": "Twenty donors' levels were 0.13 eV from measured ones on average, but the eight deeper than 0.1 eV were 0.3 off and the worst 1.2."}}, "run_times": {"this_property": ["Our DFT code, r²SCAN single point (23 atoms, 4×4×4 k-mesh): 10 s on 4 vCPUs (AMD EPYC).", "Our DFT code, HSE06 single point with band energies (23 atoms, 3×3×3 k-mesh, bands at 1 k-point): 18 s on 16 vCPUs (AMD EPYC).", "Our DFT code, r²SCAN single point with band energies (23 atoms, 5×5×5 k-mesh, bands at 4 k-points): 12 s on 4 vCPUs (AMD EPYC).", "Our DFT code, r²SCAN DFPT Γ-point phonons, permittivity and Born charges with their ground state (23 atoms, 4×4×4 k-mesh, further k-points of its own for the field's response): 81 s on 4 vCPUs (AMD EPYC 9R45).", "pydefect, finite-size charge corrections, 16 runs: 2 to 6 s each on 4 vCPUs (AMD EPYC), summing to 44 s.", "Its runs, timed or not, include those on the perfect crystal, and the semilocal search for the defect's structures."]}}